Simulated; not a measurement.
{"formula": "Ag2GaAlSe4", "space_group": "I-4", "property": "effective masses", "method": {"name": "r²SCAN+rVV10 without spin–orbit coupling or phonons, as the bare bands' conductivity masses, averaged over each edge's carriers at 300 K", "program": "The DFT code and BoltzTraP2 26.3.1", "known_error": "In our tests against HSE06 with spin–orbit coupling, r²SCAN's mean masses were 8% off for the electrons of 12 semiconductors and 13% off for the holes of nine, which were mostly too light."}, "notes": ["A carrier's mass is the harmonic mean over directions.", "The distance to the next band is the least at one k-point, among the states within 0.1 eV of the edge.", "The remaining notes are on the crystal's structure and ground state.", "r²SCAN+rVV10 puts Cu's and Ag's filled d levels too high, so such a compound's gap is typically 0.6 to 1.1 eV too narrow, and can close."], "values": {"electron_mass_mₑ": 0.14, "electron_masses_by_direction_mₑ": {"in the ab plane": 0.15, "along c": 0.14}, "electron_density_of_states_mass_mₑ": 0.14, "effective_density_of_conduction_states_at_300_K_per_cm3": 1.3e+18, "conduction_bottom_at": "Γ", "distance_to_the_next_conduction_band_eV": 1.39, "hole_mass_mₑ": 0.79, "hole_masses_by_direction_mₑ": {"in the ab plane": 1.1, "along c": 0.52}, "hole_density_of_states_mass_mₑ": 0.93, "effective_density_of_valence_states_at_300_K_per_cm3": 2.2e+19, "valence_top_at": "Γ", "distance_to_the_next_valence_band_eV": 0.2}, "structure": {"cell": {"a": 5.984, "c": 10.888}, "sites": [["Ag", "2a", 0, 0, 0], ["Ag", "2c", 0, 0.5, 0.25], ["Ga", "2b", 0, 0, 0.5], ["Al", "2d", 0, 0.5, 0.75], ["Se", "8g", 0.2163, 0.251, 0.626]], "relaxed_in": "r²SCAN+rVV10", "starting_structure": "a calculated one from the Open Quantum Materials Database"}, "ground_state": {"method": "r²SCAN+rVV10", "program": "dft", "energy_above_hull_meV_per_atom": 1, "magnetic_order": "none"}, "run_times": {"this_property": ["r²SCAN+rVV10 single point with band energies (8 atoms, 4×4×4 k-mesh, bands at 39 k-points): 35 s on 4 vCPUs (Intel Xeon).", "r²SCAN+rVV10 single point with band energies, 5 runs (8 atoms, 4×4×4 k-mesh): from 17 s (bands at 214 k-points) to 25 s (bands at 320 k-points) on 16 vCPUs (AMD EPYC), summing to 1.8 min.", "BoltzTraP2, band interpolation and Boltzmann transport (8 atoms, 4 bands, 690 irreducible k-points): 20 s on 4 vCPUs (Intel Xeon).", "Together these used 32 vCPU-minutes."]}}